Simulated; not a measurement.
{"formula": "C8H6F8N4O8", "space_group": "P2_1/c", "property": "refractive index and optical absorption", "method": {"name": "r²SCAN+rVV10 by independent particles, moved to HSE06's gap, without excitons, local fields, phonons or spin–orbit coupling", "program": "dft", "known_error": "In our tests on three crystals of molecules or rare-gas atoms the refractive index was 6 to 9% too high, partly because their relaxed cells are denser than the measured ones."}, "notes": ["Local fields, which are strong in a molecule or a molecular ion, would lower the index most along its bonds, and can halve the birefringence, though they hardly changed a carbonate's.", "The onsets rest on HSE06's gap, which is too narrow in such crystals, and leave out excitons, which lower a real edge and so take back much of that error, or reverse it. In our two tests, that gap lay 0.3 and 0.4 eV above the measured edge of absorption.", "Coordinates of k are in the reciprocal axes of the conventional cell.", "The remaining notes are on the crystal's structure and ground state.", "In a crystal of molecules, the gap in r²SCAN+rVV10 was typically 35 to 45% narrower than by G₀W₀ in our tests."], "structure": {"cell": {"a": 4.889, "b": 19.504, "c": 7.223, "beta": 101.76}, "sites": [["C", "4e", -0.0009, 0.1062, 0.1576], ["C", "4e", 0.0646, 0.0222, 0.4306], ["C", "4e", 0.1202, 0.6523, 0.646], ["C", "4e", 0.1451, 0.5557, 0.2349], ["H", "4e", 0.0846, 0.149, 0.2487], ["H", "4e", 0.1653, 0.0808, 0.1034], ["H", "4e", 0.4507, 0.1705, 0.7497], ["O", "4e", 0.1204, 0.1526, 0.8401], ["O", "4e", 0.1104, 0.7166, 0.9809], ["O", "4e", 0.2147, 0.63, 0.4942], ["O", "4e", 0.4352, 0.2187, 0.4557], ["N", "4e", 0.3386, 0.7047, 0.9455], ["N", "4e", 0.3528, 0.6713, 0.7795], ["F", "4e", 0.2169, 0.0724, 0.5304], ["F", "4e", 0.2353, 0.5178, 0.8507], ["F", "4e", 0.2685, 0.5052, 0.3515], ["F", "4e", 0.3503, 0.5878, 0.1663]], "relaxed_in": "r²SCAN+rVV10", "starting_structure": "a measured one from the Crystallography Open Database"}, "values": {"refractive_index_at_long_wavelengths": 1.56, "electronic_permittivity": 2.45, "refractive_index_at_589_nm": 1.58, "refractive_index_at_589_nm_by_polarisation": {"along b": 1.47, "at 7° from c": 1.59, "nearly perpendicular to the bc plane": 1.67}, "birefringence_at_long_wavelengths": 0.182, "birefringence_at_589_nm": 0.194, "abbe_number": 51, "onset_of_direct_absorption_at_1_per_μm_eV": 6.13, "onset_above_band_gap_eV": 0.4, "onset_of_direct_absorption_at_10_per_μm_eV": 6.19, "direct_absorption_at_589_nm_per_μm": 0, "efficiency_of_an_ideal_solar_cell_0.5_μm_thick_by_direct_absorption_percent": 0.0}, "ground_state": {"method": "r²SCAN+rVV10", "program": "dft", "energy_above_hull_meV_per_atom": 409, "magnetic_order": "none"}, "notes_on_the_results": {"notes": ["Every transition is moved up by 1.52 eV, which makes the least direct gap 5.78 eV, as in HSE06. The band gap in HSE06 is 5.74 eV, and without phonons nothing is absorbed between the two.", "The transition across r²SCAN+rVV10's least direct gap, at a point near k = (0.07, 0.08, 0.44), is forbidden or nearly so: its Kane energy 2|p|²/m is under 0.01 eV. The first transition at that point whose mean Kane energy is 1 eV or more lies 0.70 eV higher.", "Direct absorption that is under 1 per μm, but can still matter in a thick piece, begins at the least direct gap of 5.78 eV.", "Some polarisation reaches 1 per μm at 5.87 eV, and at 6.24 eV all of them do, a spread of 0.37 eV. The first polarisation lies at 28° from a and the last along b, 90° apart. In between, the strongest absorption falls back to 1.1 per μm, at 6.10 eV.", "Up to 13 eV, the mean ε₂, smoothed by 0.1 eV, has peaks of 3.4 at 6.7 eV, 0.48 at 8.5 eV and 1.7 at 9.5 eV.", "The remaining notes are on the crystal's structure and ground state.", "Its volume ends 8% smaller than in the measured structure from which it began. The calculation leaves out thermal and zero-point expansion."]}, "run_times": {"this_property": ["HSE06 single point with band energies (68 atoms, 10 k-points, bands at 9 k-points): 72 s on 32 vCPUs (Intel Xeon).", "r²SCAN+rVV10 single point with independent-particle optics (68 atoms, 24 k-points, 12-point k-mesh for the optics, 326 bands, k·p interpolation between the k-points): 68 s on 16 vCPUs (Intel Xeon).", "r²SCAN+rVV10 single point with independent-particle optics (68 atoms, 24 k-points, 1 k-point for the optics, 103 empty bands): 37 s on 16 vCPUs (Intel Xeon).", "Together these used 66 vCPU-minutes."]}}